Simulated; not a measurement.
{"formula": "CrV2O6", "space_group": "C2", "property": "orbital make-up of the electronic states", "method": {"name": "r²SCAN+U (U = 1 eV on Cr and 1 eV on V), with Löwdin's projections of the states", "program": "our DFT code", "known_error": "In our tests on eleven compounds of Cr to Ni, VASP's U, which acts on other orbitals than our DFT code's, gave the d states 1 to 9 points more of the valence edge, in one made the lowest empty state another band's, and moved the d states' centre up by up to 0.4 eV and the anion's p down by up to 0.6 in the five where those were compared, while another choice of orbitals often changes a share by 10 to 60% of itself."}, "notes": ["Our DFT code projects the states on free atoms' orbitals, made orthogonal by Löwdin's method, and our own script averages over energy, so counts and shares are approximate.", "A shell's centre is the mean energy of the middle 80% of its filled states, over all its element's atoms, and its marks are the means around their 10% and 90% points. Its count includes its share of the bonds, so a formally empty shell has one too.", "What a shell has below the lowest energy that is counted, as in the 2s bands of N, O and F, is left out, so its count can be short.", "Energies are from the valence-band top, and states are counted down to −12 eV. A shell may have gaps between its marks, so its centre is a mean and needn't be a level. Weight in a distant band can pull a mark far out, and the centre too.", "The U lowers the filled states of the shell that it acts on and raises the empty ones, so these figures depend on its size.", "The shares of the highest filled and the lowest empty state are means over any states that are degenerate with them. Those within 0.3 eV can differ, since a flatter band nearby can outweigh that state.", "The rest of the states lies in shells that aren't named, such as most elements' outer s, or in no orbital, as between the atoms. Most metals' empty p shells aren't projected on, so their neighbours' counts and shares take in part of that weight.", "The remaining notes are on the crystal's structure and ground state.", "In our tests on oxides, the gap in r²SCAN with a U missed measured ones by 0.5 eV on average, and was about as often too wide as too narrow.", "r²SCAN+U can choose the wrong magnetic order, or give one to a crystal that really has none."], "caution": "The crystal's structure or ground state is in some doubt; see the notes after the results.", "structure": {"cell": {"a": 10.204, "b": 8.968, "c": 5.41, "beta": 110.75}, "sites": [["Cr", "2a", 0, 0, 0], ["Cr", "2b", 0, 0.1598, 0.5], ["V", "4c", 0.2082, 0.6797, 0.0279], ["V", "4c", 0.2175, 0.4677, 0.56], ["O", "4c", 0.0993, 0.0053, 0.3856], ["O", "4c", 0.1109, 0.157, 0.8879], ["O", "4c", 0.1329, 0.3069, 0.4611], ["O", "4c", 0.137, 0.6079, 0.7195], ["O", "4c", 0.1561, 0.5764, 0.2349], ["O", "4c", 0.1644, 0.8674, 0.0462]], "relaxed_in": "r²SCAN+U (U = 1 eV on Cr and 1 eV on V)", "starting_structure": "a calculated one from the Materials Project"}, "values": {"filled_shells": {"Cr 3d": {"electrons_per_atom": 4.0, "centre_eV": -2.94, "lower_mark_eV": -5.9, "upper_mark_eV": -0.8}, "V 3d": {"electrons_per_atom": 2.9, "centre_eV": -4.37, "lower_mark_eV": -5.9, "upper_mark_eV": -0.7}, "O 2p": {"electrons_per_atom": 4.8, "centre_eV": -4.04, "lower_mark_eV": -5.9, "upper_mark_eV": -2.2}}, "shares_within_0.3_eV_of_the_valence_band_top_percent": {"V 3d": 67, "O 2p": 24, "Cr 3d": 6, "the rest": 2}, "shares_within_0.3_eV_of_the_conduction_band_bottom_percent": {"V 3d": 63, "O 2p": 17, "Cr 3d": 15, "the rest": 5}, "shares_of_the_highest_filled_state_percent": {"V 3d": 56, "O 2p": 31, "Cr 3d": 11, "the rest": 2}, "shares_of_the_lowest_empty_state_percent": {"V 3d": 60, "Cr 3d": 20, "O 2p": 15, "the rest": 5}, "other_spins_edge_below_the_valence_band_top_eV": 1.88, "other_spins_edge_above_the_conduction_band_bottom_eV": 0.4, "top_and_bottom_have_opposite_spins": false}, "ground_state": {"method": "r²SCAN+U", "program": "our DFT code", "energy_above_hull_meV_per_atom": 60, "magnetic_order": "ferromagnetic"}, "notes_on_the_results": {"notes": ["The remaining notes are on the crystal's structure and ground state.", "Another structure of this formula, one built by analogy with a form of CrTa₂O₆, in space group Pc, lies 29 meV per atom below the crystal.", "The electrons with a U may settle in several states, and this is the lowest that a search found in this cell."]}, "run_times": {"this_property": ["Our DFT code, r²SCAN+U single point with density of states (18 atoms, 80 k-points, 891-point k-mesh for the density of states, spin-polarised): 4.3 min on 16 vCPUs (Intel Xeon)."]}}